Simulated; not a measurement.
{"formula": "Sr2ZnMnO2S2", "space_group": "P3m1", "property": "relaxed structure and formation energy", "method": {"name": "r²SCAN", "program": "dft", "known_error": "On compounds other than oxides and halides in our tests, it missed measured formation enthalpies by 0.06 eV per atom and volumes by 1.6% on average. Its competing phases and elements may have used any of our builds. Put on one zero, their energies agreed within 0.13 meV per atom in nine of ten, but about one magnetic run in fifty ended in another state."}, "notes": ["A learned potential took the relaxation's first steps, and DFT finished it. No distortion of lower symmetry was looked for, except any that an order of spins or orbitals brings, so the crystal may be unstable against one.", "The hull is built from a list of measured and predicted phases of these elements, in the same method. Most of those were relaxed by a learned potential and then loosely by DFT, which in a few left the potential's cell as it was.", "In our tests the cohesive energies of 22 transition metals missed by 0.4 eV per atom on average, and a compound carries its elements' errors in proportion.", "A label such as Sr1 counts that element's sites, in the structure's order.", "Our list of phases has no other structure of this formula, so none was compared.", "Its gap is called direct or indirect in the zone of the magnetic cell, which is 4 times as large as the crystal's primitive cell and folds its bands.", "r²SCAN can choose the wrong magnetic order, or give one to a crystal that really has none."], "caution": "Some of these results are doubtful; see the notes after them.", "values": {"formation_energy_eV_per_atom": -2.11, "energy_above_hull_meV_per_atom": 23, "cohesive_energy_eV_per_atom": 4.59, "band_gap_eV": 2.19, "gap_is_direct": false, "least_direct_gap_eV": 2.26, "density_g_per_cm3": 4.17, "volume_Å3_per_atom": 19.48, "magnetic_order": "antiferromagnetic", "kind_of_order_is_decided_in_this_method": true, "net_moment_μB_per_formula_unit": 0.0, "dimensions_of_bonding": 3, "is_polar": true, "nearest_neighbours_Å": {"Zn–O": 1.88, "Mn–O": 1.92, "Sr–O": 2.41, "Zn–S": 2.43, "Mn–S": 2.44}, "neighbours": {"Sr1 and Sr2": "3 O at 2.41 Å and 3 S at 3.19 Å [1 more S at 3.52 to 3.61 Å]", "Zn": "1 O at 1.88 Å and 3 S at 2.43 Å [ZnOS₃ tetrahedron]", "Mn": "1 O at 1.92 Å and 3 S at 2.44 Å [MnOS₃ tetrahedron]", "O1": "1 Zn at 1.88 Å and 3 Sr at 2.41 Å", "O2": "1 Mn at 1.92 Å and 3 Sr at 2.41 Å", "S1": "3 Zn at 2.43 Å and 3 Sr at 3.19 Å", "S2": "3 Mn at 2.44 Å and 3 Sr at 3.19 Å"}, "shortest_distances_of_other_pairs_Å": {"Sr–Zn": 3.5, "Sr–Mn": 3.54, "Sr–Sr": 3.94, "Zn–Zn": 3.94, "Mn–Mn": 3.94}, "lowest_mixture_of_other_formulas": [{"formula": "Sr2Mn2O5", "space_group": "Pbam", "share_of_atoms": 0.375, "formation_energy_eV_per_atom": -2.637, "structure_is_from": "the Materials Project"}, {"formula": "SrS", "space_group": "Fm-3m", "share_of_atoms": 0.327, "formation_energy_eV_per_atom": -2.464, "structure_is_from": "the Materials Project"}, {"formula": "ZnS", "space_group": "F-43m", "share_of_atoms": 0.173, "formation_energy_eV_per_atom": -0.982, "structure_is_from": "the Materials Project"}, {"formula": "MnO", "space_group": "I-4m2", "share_of_atoms": 0.083, "formation_energy_eV_per_atom": -1.911, "structure_is_from": "our own calculations"}, {"formula": "Sr4Zn51", "space_group": "R-3", "share_of_atoms": 0.042, "formation_energy_eV_per_atom": -0.219, "structure_is_from": "the Materials Project"}], "energy_above_that_mixture_meV_per_atom": 23}, "structure": {"cell": {"a": 3.937, "c": 11.608}, "sites": [["Sr", "1a", 0, 0, 0], ["Sr", "1b", "1/3", "2/3", 0.4961], ["Zn", "1c", "2/3", "1/3", 0.2298], ["Mn", "1c", "2/3", "1/3", 0.7303], ["O", "1c", "2/3", "1/3", 0.0679], ["O", "1c", "2/3", "1/3", 0.5646], ["S", "1a", 0, 0, 0.3029], ["S", "1b", "1/3", "2/3", 0.8066]], "relaxed_in": "r²SCAN", "before_relaxation": {"source": "a calculated one from the Open Quantum Materials Database", "space_group": "P3m1", "cell": {"a": 3.95, "c": 11.744}, "sites": [["Sr", "1a", 0, 0, 0], ["Sr", "1b", "1/3", "2/3", 0.4915], ["Zn", "1c", "2/3", "1/3", 0.2286], ["Mn", "1c", "2/3", "1/3", 0.7285], ["O", "1c", "2/3", "1/3", 0.0666], ["O", "1c", "2/3", "1/3", 0.5612], ["S", "1a", 0, 0, 0.3015], ["S", "1b", "1/3", "2/3", 0.8116]]}}, "notes_on_the_results": {"notes": ["Through its 3 O and 3 S, Sr1 shares edges with 6 Sr and 3 Mn, and corners with 3 Zn and 3 Mn. Through its 3 O and 3 S, Sr2 shares edges with 6 Sr and 3 Zn, and corners with 3 Zn and 3 Mn. Through its 1 O and 3 S, Zn shares edges with 3 Sr, and corners with 6 Sr and 6 Zn (Zn–S–Zn 108°). Through its 1 O and 3 S, Mn shares edges with 3 Sr, and corners with 6 Sr and 6 Mn (Mn–S–Mn 108°).", "The formation energy is relative to fcc Sr (ferromagnetic in r²SCAN, unlike the real metal; the moments lower that metal by about 8 meV per Sr atom), hcp Zn, antiferromagnetic δ-Mn (lower in r²SCAN than its usual form), O₂ molecules and orthorhombic S₈.", "The MnO in the mixture lies 37 meV per atom below its usual form, which is in space group Fm-3m (COD 9006658).", "A non-collinear magnetic order, of which none was calculated, is likely to be lower.", "In its magnetic order, a distortion shifts atoms by up to 0.02 Å, which is averaged out in the structure that is given.", "Without a U, the gap in r²SCAN of a compound with moments on an open d shell can be several times too narrow."]}, "run_times": {"relaxation_and_ground_state": ["The learned potential PET-OMat, first guess at the structure, which DFT may not use (8 atoms): 9 s on 4 vCPUs (AMD EPYC).", "r²SCAN single point, 8 runs (spin-polarised): from 8 s (8 atoms, 50 k-points, light settings) to 25 s (8 atoms, 400 k-points) on 4 vCPUs (AMD EPYC), summing to 1.8 min.", "r²SCAN single point, 4 runs (spin-polarised): from 14 s (32 atoms, 24 k-points, light settings) to 64 s (32 atoms, 144 k-points) on 16 vCPUs (AMD EPYC), summing to 2.0 min.", "r²SCAN relaxation (8 atoms, 72 k-points, spin-polarised, 6 steps): 21 s on 4 vCPUs (AMD EPYC).", "r²SCAN relaxation, 2 runs (spin-polarised, 5 steps): 13 s (16 atoms, 36 k-points) and 38 s (32 atoms, 18 k-points) on 16 vCPUs (AMD EPYC).", "r²SCAN single point with band energies, 2 runs (32 atoms, 144 k-points, spin-polarised): 76 s (bands at 23 k-points) and 2.0 min (bands at 49 k-points) on 16 vCPUs (AMD EPYC).", "Together these used 1.8 vCPU-hours."]}}